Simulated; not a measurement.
{"formula": "FeGe2O4", "space_group": "Imma", "property": "altermagnetism and spin splitting", "method": {"name": "r²SCAN+U (U = 2.5 eV on Fe)", "program": "dft", "known_error": "Its classing of a given order agreed with a second analysis for all 137 antiferromagnets in our tests, so it is as sure as the calculated order and structure."}, "notes": ["These values belong to the calculated collinear order, which may well not be the real one, and another order would have others.", "The remaining notes are on the crystal's structure and ground state.", "In our tests on oxides, the gap in r²SCAN with a U missed measured ones by 0.5 eV on average, and was about as often too wide as too narrow.", "r²SCAN+U can choose the wrong magnetic order, or give one to a crystal that really has none.", "With a U, an order of the d orbitals can distort a crystal far more than it really does."], "structure": {"cell": {"a": 5.988, "b": 5.997, "c": 9.229}, "sites": [["Fe", "4e", 0, 0.25, 0.6431], ["Ge", "4a", 0, 0, 0], ["Ge", "4c", 0.25, 0.25, 0.25], ["O", "8h", 0, 0.0131, 0.7996], ["O", "8i", 0.2192, 0.25, 0.0003]], "relaxed_in": "r²SCAN+U (U = 2.5 eV on Fe)", "starting_structure": "a calculated one from the Open Quantum Materials Database"}, "values": {"is_altermagnet": false, "largest_spin_moment_within_a_sphere_μB": 3.36}, "ground_state": {"method": "r²SCAN+U", "program": "dft", "energy_above_hull_meV_per_atom": 397, "magnetic_order": "antiferromagnetic"}, "notes_on_the_results": {"notes": ["In the calculated order, spins are opposed in all of the Fe–Fe pairs at 3.59 Å and in all at 4.00 Å. The real crystal's pattern can be another.", "It isn't an altermagnet, since an inversion takes one spin's atoms to the other's, which makes the two spins' bands the same at every k-point. None of the orders that were searched is one.", "The remaining notes are on the crystal's structure and ground state.", "The crystal's relaxation began in space group I4_1/amd with 14 atoms in the primitive cell, and didn't keep that symmetry.", "Against the structure on which the magnetic orders were first compared, the lowest one's relaxation shifts atoms by up to 0.26 Å."]}}